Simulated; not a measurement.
{"formula": "V2Fe3Zn2", "space_group": "Cmmm", "property": "electric field gradients and quadrupole couplings", "method": {"name": "r²SCAN", "program": "dft", "known_error": "In our tests on 74 crystals, none a known magnet or with a U, 83 quadrupole couplings lay typically 10% from the measured ones, but small ones can be far off, and in four salts with nearly degenerate d orbitals Fe's Mössbauer splittings were mostly 1.6 to 3 times too large."}, "notes": ["The gradients are for atoms at rest. Vzz is the tensor's principal value of largest size. A coupling is the size of eQVzz/h, for the isotope's tabulated quadrupole moment Q (Stone, IAEA, INDC(NDS)-0833, 2021). A site's number counts its element's sites in the structure's order.", "The gradients are those of the magnetic state, whose order, uneven filling of the orbitals or slight distortion can give a site a gradient or an asymmetry that the structure's symmetry forbids. Where it makes a site's atoms differ, the largest is given. An NQR line leaves out the hyperfine field of that order, which would split it.", "The remaining notes are on the crystal's structure and ground state.", "r²SCAN puts the magnetic metals Cr, Fe and Co too low in energy beside many of their compounds, so one that has been made can seem unstable, most of all where that element is among its competing phases.", "r²SCAN can give a metal moments that are too large, or that the real one lacks, and can choose the wrong order."], "caution": "Some of these results are doubtful; see the notes after them.", "values": {"sites": {"V": {"Vzz_1e21_V_per_m2": 1.11, "asymmetry": 0.3, "Vzz_axis": "along b", "isotope": "51V", "quadrupole_coupling_size_MHz": 1.39, "highest_NQR_line_MHz": 0.296}, "Fe1": {"Vzz_1e21_V_per_m2": null}, "Fe2": {"Vzz_1e21_V_per_m2": -2.25, "asymmetry": 0.8}, "Zn": {"Vzz_1e21_V_per_m2": 1.84, "asymmetry": 0.03, "isotope": "67Zn", "quadrupole_coupling_size_MHz": 5.42, "highest_NQR_line_MHz": 1.63}}}, "structure": {"cell": {"a": 2.961, "b": 21.174, "c": 2.953}, "sites": [["V", "4i", 0, 0.0694, 0], ["Fe", "2c", 0.5, 0, 0.5], ["Fe", "4j", 0, 0.3679, 0.5], ["Zn", "4i", 0, 0.2013, 0]], "relaxed_in": "r²SCAN", "starting_structure": "a calculated one from the Alexandria database"}, "ground_state": {"method": "r²SCAN", "program": "dft", "energy_above_hull_meV_per_atom": 149, "magnetic_order": "antiferromagnetic"}, "notes_on_the_results": {"notes": ["In 10²¹ V/m², Vzz comes out as −0.16 (asymmetry 0.51) at Fe1. That isn't given as a value, since it changes much with the k-points.", "By Löwdin's projections, V's d orbitals hold 3.99 electrons, and dxy + dx²−y² − (dxz + dyz)/2 − dz² is +0.01, with z along the axis of Vzz. These counts move charge from anions to cations, so they compare only between sites with like neighbours, and to about 0.03 electron. A positive imbalance makes Vzz more positive, but uneven p orbitals, which aren't counted, often outweigh it.", "At Fe2 and Zn, a coarser mesh of k-points may change the gradient by up to a quarter, or by 0.04 × 10²¹ V/m² where it is small.", "Where the asymmetry is near 1, Vzz's sign and axis say little."]}, "run_times": {"this_property": ["r²SCAN single point with electric field gradients, 2 runs (14 atoms, spin-polarised): 32 s (504 k-points) and 2.6 min (968 k-points) on 16 vCPUs (AMD EPYC).", "r²SCAN single point (14 atoms, 520 k-points, spin-polarised): 45 s on 16 vCPUs (AMD EPYC).", "Together these used 63 vCPU-minutes."]}}